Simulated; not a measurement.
{"formula": "ScMgNiRh", "space_group": "P4mm", "property": "orbital make-up of the electronic states", "method": {"name": "r²SCAN, with Löwdin's projections of the states", "program": "our DFT code", "known_error": "In our tests on 61 crystals, our DFT code and VASP agreed within 0.05 eV on a centre and 1 point on a share nine times in ten, but another choice of orbitals often changes a share by 10 to 60% of itself, and typically moves a centre by 0.1 eV, or by 0.3 for an early metal's d and 0.7 for a metal's p."}, "notes": ["Our DFT code projects the states on free atoms' orbitals, made orthogonal by Löwdin's method, and our own script averages over energy, so counts and shares are approximate.", "A shell's centre is the mean energy of the middle 80% of its filled states, over all its element's atoms, and its marks are the means around their 10% and 90% points. Its count includes its share of the bonds, so a formally empty shell has one too.", "Energies are from the Fermi level, and states are counted down to −12 eV, or −17 for Sc 3d. A shell may have gaps between its marks, so its centre is a mean and needn't be a level. Weight in a distant band can pull a mark far out, and the centre too.", "Densities of states are of both spins, and are converged to about 5%, except beside narrow peaks and in dips. Those at the Fermi level are averaged over about 0.1 eV, so beside a steep edge they take in its tail.", "The rest of the states lies in shells that aren't named, such as most elements' outer s, or in no orbital, as between the atoms. Most metals' empty p shells aren't projected on, so their neighbours' counts and shares take in part of that weight.", "The d shell of Sc is wide enough to take in part of the neighbours' states, so its weight in the filled states and at the Fermi level can be too high."], "values": {"filled_shells": {"Sc 3d": {"electrons_per_atom": 1.9, "centre_eV": -2.34, "lower_mark_eV": -3.9, "upper_mark_eV": -0.6}, "Ni 3d": {"electrons_per_atom": 9.0, "centre_eV": -1.8, "lower_mark_eV": -2.7, "upper_mark_eV": -1.1}, "Rh 4d": {"electrons_per_atom": 8.6, "centre_eV": -2.57, "lower_mark_eV": -3.8, "upper_mark_eV": -1.4}}, "states_at_the_fermi_level_per_eV_per_atom": 0.3, "mean_states_per_eV_per_atom_in_ranges_from_the_fermi_level": {"−1.5 to 0 eV": 0.87, "−0.3 to 0 eV": 0.33, "0 to 0.3 eV": 0.29, "0 to 1.5 eV": 0.48}, "shares_at_the_fermi_level_percent": {"Sc 3d": 26, "Rh 4d": 18, "Ni 3d": 17, "the rest": 38}, "states_at_the_fermi_level_per_eV_per_atom_of_its_element": {"Sc 3d": 0.31, "Ni 3d": 0.2, "Rh 4d": 0.21}}, "structure": {"cell": {"a": 3.161, "c": 6.076}, "sites": [["Sc", "1a", 0, 0, 0], ["Mg", "1a", 0, 0, 0.4948], ["Ni", "1b", 0.5, 0.5, 0.2513], ["Rh", "1b", 0.5, 0.5, 0.7466]], "relaxed_in": "r²SCAN", "starting_structure": "a calculated one from the Alexandria database"}, "ground_state": {"method": "r²SCAN", "program": "our DFT code", "energy_above_hull_meV_per_atom": 65, "magnetic_order": "none"}, "notes_on_the_results": {"notes": ["Within 1.5 eV of the Fermi level the density of states, per eV and atom and averaged over about 0.1 eV, is highest (3.22) at the lower end of that range. Within 1.5 eV of the Fermi level it is lowest (0.26) at +0.05 eV."]}, "run_times": {"this_property": ["Our DFT code, r²SCAN single point with density of states (4 atoms, 726 k-points, 4,851-point k-mesh for the density of states): 53 s on 4 vCPUs (Intel Xeon)."]}}